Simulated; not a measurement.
{"formula": "La2Pd2O5", "space_group": "P4_2/m", "property": "point defect", "of": {"defect": "Mg on La's site"}, "method": {"name": "HSE06 supercell at one k-point, with the atoms held where r²SCAN left them after a search in PBEsol, and corrected for its size", "program": "VASP 6.6.1, with our DFT code for the band gap and the permittivities, and pydefect 0.10.1 for the correction", "known_error": "Only two deep acceptors' levels were checked, which were 0.06 and 0.13 eV deeper than measured; it binds localised holes less deeply than our study in r²SCAN, by up to 2 eV in the widest gaps."}, "notes": ["Charges from +1 to −1 were calculated, in a supercell of 72 atoms whose images lie 11.0 Å apart. There, at one mean-value k-point, away from Γ, VASP relaxed nine defect structures with PBEsol, and then, with r²SCAN, the best at each charge that the defect held. A relaxation stops, often at its first step in the second functional, once it is predicted to gain under 4 meV more in the first or 8 meV in the second, and that gain is counted. One that runs out of steps may have up to 50 meV left. The size correction (after Kumagai and Oba) uses a static permittivity of 17.4 to 18.0 by axis.", "Only the nearest neighbours are listed, so longer bonds may be left out.", "In such a compound of Pd, HSE06's gap may be too wide as well as too narrow, and the levels' depths err with it.", "The remaining notes are on the crystal's structure and ground state.", "In our tests on compounds of Rh, Ir, Pd, Pt or Au with oxygen or a halogen, the gap in r²SCAN was typically 30 to 50% narrower than HSE06's, which may itself be too wide."], "caution": "Some of these results are doubtful; see the notes after them.", "values": {"host_band_gap_eV": 2.87, "stable_charges": [0, -1], "further_charges_may_be_stable": true, "transition_levels": [{"charges": "0/-1", "above_valence_band_eV": 0.49, "below_conduction_band_eV": 2.39}]}, "structure": {"cell": {"a": 6.711, "c": 5.625}, "sites": [["La", "4j", 0.1078, 0.2632, 0], ["Pd", "4j", 0.4052, 0.6898, 0], ["O", "2e", 0, 0, 0.25], ["O", "8k", 0.2018, 0.5944, 0.2423]], "relaxed_in": "r²SCAN", "starting_structure": "a measured one from the Crystallography Open Database"}, "ground_state": {"method": "r²SCAN", "program": "our DFT code", "energy_above_hull_meV_per_atom": 0, "magnetic_order": "none"}, "notes_on_the_results": {"notes": ["VASP then ran HSE06 on three of the defect's structures and on the perfect cell, with the atoms held. Those are the states that were stable in r²SCAN or might become so, and the hybrid hasn't tested any other charge. The valence-band top is the perfect cell's highest level, moved by r²SCAN's step from its k-point to the true top, and the gap of 2.9 eV is HSE06's by our DFT code.", "As the Fermi level rises through the gap, the defect's charge goes from 0 to −1. (0/−1) lies 0.49 eV above the valence-band top and 2.39 eV below the conduction-band bottom. No positive state was found to be stable in the gap (but no starting structure put a second hole into the first one's distortion).", "Counting from the valence-band top, the study from r²SCAN's energies, in the same gap, has (0/−1) at 0.51 eV. That study's energy at a charge of 0 isn't plain r²SCAN's, whose self-interaction tends to spread a carrier. The trapped hole's energy is taken from its orbital, as calculated in the same structure without that carrier.", "At a charge of −1, it has 4 O at 2.02 to 2.07 Å, where La had 8 O at 2.37 to 2.68 Å (of which 4 O are now 3.28 to 3.34 Å away), and lies 0.8 Å off the site. At a charge of 0, with one unpaired electron and 79% of the atoms' spin on two Pd, it has 4 O at 2.02 to 2.07 Å, where La had 8 O at 2.37 to 2.68 Å (of which 4 O are now 3.25 to 3.34 Å away), and lies 0.8 Å off the site.", "At a charge of 0 a carrier has a wide orbital, which in so small a cell gains up to 0.13 eV too much by exchange with itself, so it may be bound that much less. With self-interaction taken out, the study in r²SCAN traps a hole 0.51 eV from the valence-band top, at a charge of 0. Methods can differ by half an eV or more on such a carrier, even on one structure."]}, "run_times": {"this_property": ["Our DFT code, r²SCAN single point (18 atoms, 36 k-points): 9 s on 4 vCPUs (AMD EPYC).", "Our DFT code, HSE06 single point with band energies (18 atoms, 54 k-points, bands at 2 k-points): 1.9 min on 16 vCPUs (AMD EPYC).", "Our DFT code, r²SCAN single point with band energies (18 atoms, 90 k-points, bands at 4 k-points): 11 s on 4 vCPUs (AMD EPYC).", "Our DFT code, r²SCAN DFPT Γ-point phonons, permittivity and Born charges with their ground state (18 atoms, 54 k-points, further k-points of its own for the field's response): 55 s on 16 vCPUs (AMD EPYC).", "pydefect, finite-size charge corrections, 16 runs: 2 to 4 s each on 4 vCPUs, summing to 42 s.", "Its runs, timed or not, include those on the perfect crystal, and the semilocal search for the defect's structures."]}}